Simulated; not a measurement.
{"formula": "Ti5Mo", "space_group": "P-1", "property": "orbital make-up of the electronic states", "method": {"name": "r²SCAN, with Löwdin's projections of the states", "program": "our DFT code", "known_error": "In our tests on 61 crystals, our DFT code and VASP agreed within 0.05 eV on a centre and 1 point on a share nine times in ten, but another choice of orbitals often changes a share by 10 to 60% of itself, and typically moves a centre by 0.1 eV, or by 0.3 for an early metal's d and 0.7 for a metal's p."}, "notes": ["Our DFT code projects the states on free atoms' orbitals, made orthogonal by Löwdin's method, and our own script averages over energy, so counts and shares are approximate.", "A shell's centre is the mean energy of the middle 80% of its filled states, over all its element's atoms, and its marks are the means around their 10% and 90% points. Its count includes its share of the bonds, so a formally empty shell has one too.", "Energies are from the Fermi level, and states are counted down to −17 eV. A shell may have gaps between its marks, so its centre is a mean and needn't be a level. Weight in a distant band can pull a mark far out, and the centre too.", "Densities of states are of both spins, and are converged to about 5%, except beside narrow peaks and in dips. Those at the Fermi level are averaged over about 0.1 eV, so beside a steep edge they take in its tail.", "The rest of the states lies in shells that aren't named, such as most elements' outer s, or in no orbital, as between the atoms. Most metals' empty p shells aren't projected on, so their neighbours' counts and shares take in part of that weight."], "structure": {"cell": {"a": 2.871, "b": 5.424, "c": 6.93, "alpha": 77.25, "beta": 78.62, "gamma": 75.79}, "sites": [["Ti", "1a", 0, 0, 0], ["Ti", "2i", 0.2229, 0.1866, 0.3295], ["Ti", "2i", 0.4641, 0.3356, 0.6791], ["Mo", "1e", 0.5, 0.5, 0]], "relaxed_in": "r²SCAN", "starting_structure": "a calculated one from the Alexandria database"}, "values": {"filled_shells": {"Ti 3d": {"electrons_per_atom": 2.9, "centre_eV": -1.25, "lower_mark_eV": -2.7, "upper_mark_eV": -0.2}, "Mo 4d": {"electrons_per_atom": 5.5, "centre_eV": -1.83, "lower_mark_eV": -3.1, "upper_mark_eV": -0.6}}, "states_at_the_fermi_level_per_eV_per_atom": 1.1, "mean_states_per_eV_per_atom_in_ranges_from_the_fermi_level": {"−1.5 to 0 eV": 1.45, "−0.3 to 0 eV": 1.29, "0 to 0.3 eV": 0.97, "0 to 1.5 eV": 1.17}, "shares_at_the_fermi_level_percent": {"Ti 3d": 78, "Mo 4d": 8, "the rest": 14}, "states_at_the_fermi_level_per_eV_per_atom_of_its_element": {"Ti 3d": 1.03, "Mo 4d": 0.51}}, "ground_state": {"method": "r²SCAN", "program": "our DFT code", "energy_above_hull_meV_per_atom": 33, "magnetic_order": "none"}, "notes_on_the_results": {"notes": ["Within 1.5 eV of the Fermi level the density of states, per eV and atom and averaged over about 0.1 eV, is highest (1.64) at −1.15 eV. Within 1.5 eV of the Fermi level it is lowest (0.95) at +0.20 eV."]}, "run_times": {"this_property": ["Our DFT code, r²SCAN single point with density of states (6 atoms, 546 k-points, 3,120-point k-mesh for the density of states): 37 s on 16 vCPUs (AMD EPYC)."]}}